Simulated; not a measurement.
{"fragment": "HCN", "formula": "CHN", "face": "θ-CuAl₂(101)", "about": "Part of a network of reactions for the thermal atomic layer deposition of CuAl2 on itself. The slab was cut from the crystal at rev-vdW-DF2's lattice (a = 6.044, c = 4.870 Å), and is 6.3 Å thick, with its lowest 42% of atoms held and Al and Cu outermost. In rev-vdW-DF2 its surface energy is 20% above that of the lowest face that was tried, (001), at chemical potentials midway between those of the film's equilibria with its two neighbouring solids. In rev-vdW-DF2's tests of this slab with Cl, CO and an adatom, a finer k-mesh than the energies' moved an energy of adsorption by up to 0.03 eV (2.5%), a wider cell (where the site was the same) by 0.01 eV (1.1%), and more held layers by 0.11 eV (10.4%), where the percentages are of those energies' mean size. By rev-vdW-DF2's static energies this ending would take up more Al even at the film's Al-poor limit, so a lone fragment here binds to a face that would probably be partly covered. The film is taken to be this form of the crystal, though it may grow in another, or be amorphous.", "method": "Plane-wave PAW DFT. rev-vdW-DF2 made the structures and vibrations, from starts that learned potentials proposed, and r²SCAN+rVV10, optB88-vdW and RPBE are single points on those structures. optB88-vdW is close kin to rev-vdW-DF2, so their agreement shows little, and RPBE has no dispersion, so it binds large fragments too weakly. A star marks what is adsorbed. Each fragment is alone in its cell on a clean face, where a film that grows is crowded and rough. Energies are electronic, with no zero-point energy unless they say so. The slab is Al48Cu24, with its lowest 30 atoms held, in a cell of 1.41 nm² by 20 Å, with a dipole correction. Its k-mesh is 2×2 shifted for structures and 3×3 shifted for energies, which are extrapolated from a Gaussian smearing of 0.2 eV. Each energy had a search for lower electronic states. rev-vdW-DF2's also tested for a magnet, and the other methods have spin only where it found one. Free molecules and solids were relaxed in rev-vdW-DF2 too, in cells and meshes of their own, and each method has one cutoff for them and the slab. Atoms count as bonded within 1.22 times the sum of their covalent radii plus 0.1 Å, and hollows of different stacking aren't told apart. Wavenumbers are with the slab held still, so by the reduced mass the stretch of a bond to one of its atoms is too low, by up to about half where that atom is much the lighter.", "search": "The learned potential PET-MAD relaxed 40 starts, which were made by docking it at random sites. It then tried 16 changes to the lowest. Another learned potential relaxed 96 more starts. DFT relaxed 2 of the proposed structures.", "known_errors": ["Against 9 binding energies of H, O and small molecules on Ru, Rh and Ir, derived from measurements, the mean absolute error was 0.33 eV (29% of the mean size) in rev-vdW-DF2, 0.49 (43%) in r²SCAN+rVV10, 0.33 (29%) in optB88-vdW and 0.29 (25%) in RPBE. In rev-vdW-DF2, all of them were too strong. RPBE's error is mostly that of NH₃ and two alkanes, which it binds too weakly or not at all. In rev-vdW-DF2, 7 differences between them of over 0.2 eV (0.61 on average) were 25% off, and 100% had the right sign. So rev-vdW-DF2 missed our pass mark (0.2 eV and 25%, with differences under 50% off and 85% right in sign). Trends between faces are barely tested. No measured case had a halogen, a precursor or a large ligand, or was on Mo or a compound.", "A random 75 early fragments were searched again, about three times as hard and from another seed. In rev-vdW-DF2 that found a state over 0.1 eV lower (3% of a mean formation energy) in 6 of them, by at most 0.8 eV. The larger ones among them had had about 50 to 65 starts on PET-MAD, where later ones have 112."], "adsorption_energy_eV": {"reaction": "HCN(g) → HCN*", "rev-vdW-DF2": -1.49, "r²SCAN+rVV10": -1.55, "optB88-vdW": -1.51, "RPBE": -0.63, "range": "0.92 eV, 71% of their mean size (0.06 eV without RPBE)", "signs": "agree"}, "formation_energy_eV": {"reaction": "CH4(g) + NH3(g) → HCN* + 3 H2(g)", "rev-vdW-DF2": 1.72, "r²SCAN+rVV10": 2.04, "optB88-vdW": 1.59, "RPBE": 2.57, "range": "0.98 eV, 49% of their mean size (0.45 eV without RPBE)", "signs": "agree"}, "desorption": {"about": "Whole, by detailed balance with an ideal gas, assuming that every collision sticks with no barrier, on 15 sites a nm². It may react sooner. The adsorbate's atoms vibrate harmonically on a rigid slab, with imaginary modes and those under 50 cm⁻¹ raised to that, which understates the entropy of what is loosely bound.", "°C": [200, 300, 400], "rev-vdW-DF2_zero_point_change_on_adsorbing_eV": 0.05, "free_energy_of_adsorption_at_10_Pa_eV": {"rev-vdW-DF2": [-0.24, 0.02, 0.27], "r²SCAN+rVV10": [-0.3, -0.04, 0.22], "optB88-vdW": [-0.26, 0.0, 0.26], "RPBE": [0.62, 0.88, 1.14]}, "log10_rate_constant_per_s": {"rev-vdW-DF2": [1.6, 4.3, 6.2], "r²SCAN+rVV10": [1.0, 3.8, 5.7], "optB88-vdW": [1.4, 4.1, 6.0], "RPBE": [10.8, 11.9, 12.7], "range": [9.8, 8.1, 7.0], "range_without_RPBE": [0.6, 0.5, 0.5]}}, "in_rev-vdW-DF2": {"bonded": "C to 1 Al and 1 Cu; N to 3 Al", "bonds_to_the_slab_Å": {"C1–Al(s)": [2.02], "C1–Cu(s)": [2.06], "N3–Al(s)": [1.93, 1.97, 1.99]}, "own_bonds_Å": {"C1–H2": 1.1, "C1–N3": 1.46}, "bader_charge_e": -2.43, "bader_charges_e": {"C1": -0.52, "H2": 0.03, "N3": -1.94}, "work_function_eV": {"clean": 4.6, "with_it": 4.5}, "d_band_centre_of_the_bonded_atoms_when_clean_eV": -3.3, "largest_move_of_a_slab_atom_Å": 0.6, "wavenumbers_cm-1": "291 346 390 478 508 653 876 1160 2960", "poses_and_their_eV_above_it_on_the_structures_mesh": [["C to 1 Al and 1 Cu; N to 3 Al", 0.0], ["C to 2 Al and 1 Cu; N to 3 Al", 0.0]], "structure_Å": "C1 0.00 0.00 0.64; H2 -0.04 -0.34 1.68; N3 -1.22 -0.28 -0.11; Cu(s) 1.71 -0.70 -0.29; Al(s) 0.59 1.83 -0.01; Al(s) -0.34 -0.58 -1.85; Al(s) -2.50 1.13 -0.40; Al(s) -2.28 -1.95 -0.02"}, "run_times": ["a search for a fragment's poses with the learned potential PET-MAD (75 atoms): 291 s on 16 vCPUs (Intel Xeon).", "relaxations with a learned potential, and not DFT (75 atoms): 15 s on one shared H100.", "rev-vdW-DF2 relaxation of a slab, 3 runs (72 to 75 atoms): 53 to 105 s each on 16 vCPUs (Intel Xeon).", "rev-vdW-DF2 single point on a slab, with a search for lower electronic states, 4 runs (72 to 75 atoms): 13 to 699 s each on 16 vCPUs (AMD EPYC, Intel Xeon).", "r²SCAN+rVV10 single point on a slab, with a search for lower electronic states, 2 runs (72 to 75 atoms): 138 to 148 s each on 16 vCPUs (AMD EPYC, Intel Xeon).", "optB88-vdW single point on a slab, with a search for lower electronic states, 2 runs (72 to 75 atoms): 34 to 48 s each on 16 vCPUs (AMD EPYC, Intel Xeon).", "RPBE single point on a slab, with a search for lower electronic states, 2 runs (72 to 75 atoms): 47 to 50 s each on 16 vCPUs (Intel Xeon).", "rev-vdW-DF2 force constants of an adsorbate by finite differences in the DFT code (75 atoms): 185 s on 16 vCPUs (AMD EPYC)."]}